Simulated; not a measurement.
{"formula": "CaY3Ir", "space_group": "P2_1/m", "property": "orbital make-up of the electronic states", "method": {"name": "r²SCAN, with Löwdin's projections of the states", "program": "our DFT code", "known_error": "In our tests on 61 crystals, our DFT code and VASP agreed within 0.05 eV on a centre and 1 point on a share nine times in ten, but another choice of orbitals often changes a share by 10 to 60% of itself, and typically moves a centre by 0.1 eV, or by 0.3 for an early metal's d and 0.7 for a metal's p."}, "notes": ["Our DFT code projects the states on free atoms' orbitals, made orthogonal by Löwdin's method, and our own script averages over energy, so counts and shares are approximate.", "A shell's centre is the mean energy of the middle 80% of its filled states, over all its element's atoms, and its marks are the means around their 10% and 90% points. Its count includes its share of the bonds, so a formally empty shell has one too.", "Energies are from the Fermi level, and states are counted down to −12 eV, or −17 for Y 4d. A shell may have gaps between its marks, so its centre is a mean and needn't be a level. Weight in a distant band can pull a mark far out, and the centre too.", "Densities of states are of both spins, and are converged to about 5%, except beside narrow peaks and in dips. Those at the Fermi level are averaged over about 0.1 eV, so beside a steep edge they take in its tail.", "The rest of the states lies in shells that aren't named, such as most elements' outer s, or in no orbital, as between the atoms. Most metals' empty p shells aren't projected on, so their neighbours' counts and shares take in part of that weight.", "The empty d shell of Ca is projected on for the shares, and not for the counts.", "The d shells of Ca and Y are wide enough to take in part of the neighbours' states, so their weight in the filled states and at the Fermi level can be too high.", "These states are calculated without spin–orbit coupling, which would split Ir 5d."], "caution": "The crystal's structure or ground state is in some doubt; see the notes after the results.", "structure": {"cell": {"a": 9.066, "b": 3.763, "c": 9.27, "beta": 105.1}, "sites": [["Ca", "2e", 0.0243, 0.25, 0.1852], ["Y", "2e", 0.2, 0.25, 0.5844], ["Y", "2e", 0.3396, 0.25, 0.976], ["Y", "2e", 0.5957, 0.25, 0.6664], ["Ir", "2e", 0.5956, 0.25, 0.2357]], "relaxed_in": "r²SCAN", "starting_structure": "a calculated one from the Alexandria database"}, "values": {"filled_shells": {"Y 4d": {"electrons_per_atom": 2.1, "centre_eV": -1.65, "lower_mark_eV": -3.4, "upper_mark_eV": -0.2}, "Ir 5d": {"electrons_per_atom": 8.1, "centre_eV": -2.81, "lower_mark_eV": -3.3, "upper_mark_eV": -1.9}}, "states_at_the_fermi_level_per_eV_per_atom": 0.84, "mean_states_per_eV_per_atom_in_ranges_from_the_fermi_level": {"−1.5 to 0 eV": 0.74, "−0.3 to 0 eV": 0.95, "0 to 0.3 eV": 0.96, "0 to 1.5 eV": 1.11}, "shares_at_the_fermi_level_percent": {"Y 4d": 62, "Ca 3d": 16, "Ir 5d": 4, "the rest": 18}, "states_at_the_fermi_level_per_eV_per_atom_of_its_element": {"Ca 3d": 0.66, "Y 4d": 0.87, "Ir 5d": 0.17}}, "ground_state": {"method": "r²SCAN", "program": "our DFT code", "energy_above_hull_meV_per_atom": 48, "magnetic_order": "ferromagnetic", "kind_of_order_is_decided_in_this_method": false}, "notes_on_the_results": {"notes": ["Within 1.5 eV of the Fermi level the density of states, per eV and atom and averaged over about 0.1 eV, is highest (1.27) at +0.55 eV. Within 1.5 eV of the Fermi level it is lowest (0.59) at −0.90 eV.", "The remaining notes are on the crystal's structure and ground state.", "The crystal's relaxation began in space group P-1 with 10 atoms in the primitive cell, and ended within 0.03 Å of the higher symmetry of space group P2_1/m.", "DFT often gives a metal weak moments that the real one lacks, so this one's may not be real."]}, "run_times": {"this_property": ["Our DFT code, r²SCAN single point with density of states, 4 runs (10 atoms, 160 k-points, 1,152-point k-mesh for the density of states, spin-polarised): 4.2 to 6.5 min each on 16 vCPUs (Intel Xeon), summing to 20 min.", "Of these, the runs added for the analysis of the shells (methods run: r²SCAN) used 2.9 vCPU-hours.", "Of these, the runs added for the analysis of the Fermi level (methods run: r²SCAN) used 2.5 vCPU-hours.", "A calculation may also rest on runs that weren't added for it."]}}